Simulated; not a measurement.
{"formula": "DyBi2O4I", "space_group": "P4/mmm", "property": "point defect", "of": {"defect": "Fe on Dy's site"}, "method": {"name": "HSE06 supercell at one k-point, with the atoms held where r²SCAN left them after a search in PBEsol, and corrected for its size", "program": "VASP 6.6.1, with our DFT code for the band gap and the permittivities, and pydefect 0.10.1 for the correction", "known_error": "Twelve levels of V to Ni in five semiconductors, none an oxide or halide, lay 0.2 eV too near the valence band on average and up to 0.75."}, "notes": ["Charges from +1 to −3 were calculated, in a supercell of 64 atoms whose images lie 11.1 Å apart. There, at one mean-value k-point, away from Γ, VASP relaxed 28 defect structures with PBEsol, and then, with r²SCAN, the best at each charge that the defect held. A relaxation stops, often at its first step in the second functional, once it is predicted to gain under 4 meV more in the first or 8 meV in the second, and that gain is counted. One that runs out of steps may have up to 50 meV left. The size correction (after Kumagai and Oba) uses a static permittivity of 18 to 29 by axis.", "Where Fe has a partly filled d or f shell, its levels are less sure, since its structures and spins come from semilocal functionals, and a hybrid too can misplace such a shell.", "Only the nearest neighbours are listed, so longer bonds may be left out.", "The remaining notes are on the crystal's structure and ground state.", "Dy is calculated as trivalent, with its 4f electrons held in the core, so their moment and levels are left out. Its PAW file is pslibrary's, regenerated with an added f projector that was set by agreement with VASP.", "The gap in r²SCAN is typically 20 to 30% too narrow, by our tests.", "With spin–orbit coupling a gap in r²SCAN is usually too narrow, so it needn't be nearer the real one than the gap without.", "The ground state's values with spin–orbit coupling are our DFT code's without it, plus the changes that VASP finds in r²SCAN, since our DFT code can't add it with our PAW files that hold 4f electrons in the core."], "caution": "The crystal's structure or ground state is in some doubt; see the notes after the results.", "structure": {"cell": {"a": 3.907, "c": 9.677}, "sites": [["Dy", "1a", 0, 0, 0], ["Bi", "2h", 0.5, 0.5, 0.2543], ["O", "4i", 0, 0.5, 0.1414], ["I", "1b", 0, 0, 0.5]], "relaxed_in": "r²SCAN", "starting_structure": "a measured one from the Crystallography Open Database"}, "values": {"host_band_gap_eV": 2.17, "stable_charges": [0, -1], "transition_levels": [{"charges": "0/-1", "above_valence_band_eV": 1.07, "below_conduction_band_eV": 1.1}]}, "ground_state": {"method": "r²SCAN", "program": "our DFT code", "energy_above_hull_meV_per_atom": 0, "magnetic_order_without_4f_moments": "none"}, "notes_on_the_results": {"notes": ["VASP then ran HSE06 on three of the defect's structures and on the perfect cell, with the atoms held. Those are the states that were stable in r²SCAN or might become so, with any other spin that lay lowest in PBEsol but that neither of the two could hold, and the hybrid hasn't tested any other charge. The valence-band top is the perfect cell's highest level, moved by r²SCAN's step from its k-point to the true top, and the gap of 2.2 eV is HSE06's by our DFT code. These values leave out spin–orbit coupling, which narrows the ground state's gap by 0.36 eV. The 4f electrons of Dy are held in the core, so any band edge, level or trapping that they would bring is left out.", "As the Fermi level rises through the gap, the defect's charge goes from 0 to −1. (0/−1) lies 1.07 eV above the valence-band top and 1.10 eV below the conduction-band bottom. No positive state was found to be stable in the gap.", "Counting from the valence-band top, the study from r²SCAN's energies, in the same gap, has (0/−1) at 1.60 eV.", "At a charge of −1, with four unpaired electrons and 95% of the atoms' spin on one Fe, it has 8 O at 2.36 Å, where Dy had 8 O at 2.39 Å. At a charge of 0, with five unpaired electrons and 87% of the atoms' spin on one Fe, it has 8 O at 2.25 to 2.35 Å, where Dy had 8 O at 2.39 Å.", "In HSE06 some of the charge is in a band at a charge of −3, so that state is left out.", "The remaining notes are on the crystal's structure and ground state.", "The ground state's band edges weren't searched for again with spin–orbit coupling, so its gap with that may be too wide."]}, "run_times": {"this_property": ["Our DFT code, r²SCAN single point, 2 runs (8 atoms): 6 s (64 k-points) and 8 s (256 k-points) on 4 vCPUs (AMD EPYC).", "Our DFT code, HSE06 single point with band energies (8 atoms, 64 k-points, bands at 1 k-point): 21 s on 16 vCPUs (AMD EPYC).", "Our DFT code, r²SCAN single point with band energies (8 atoms, 128 k-points, bands at 4 k-points): 7 s on 4 vCPUs (AMD EPYC).", "Our DFT code, r²SCAN DFPT Γ-point phonons, permittivity and Born charges with their ground state (8 atoms, 100 k-points, 400-point k-mesh for the field's response in a reduced basis, 864-point k-mesh for the sum of the electric susceptibility): 1.9 min on 16 vCPUs (AMD EPYC).", "pydefect, finite-size charge corrections, 30 runs: 2 to 4 s each on 4 vCPUs, summing to 80 s.", "Its runs, timed or not, include those on the perfect crystal, and the semilocal search for the defect's structures."]}}